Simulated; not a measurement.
{"formula": "Ge2SiO6", "space_group": "C2/c", "property": "point defect", "of": {"defect": "interstitial Ge"}, "method": {"name": "r²SCAN supercell at one k-point, searched from several starting structures in PBEsol, corrected for its size, and set against HSE06's band edges", "program": "VASP 6.6.1, with our DFT code for the band edges and the permittivity, and pydefect 0.10.1 for the correction"}, "notes": ["Charges from +4 to 0 were calculated, in a supercell of 72 atoms whose images lie 10.6 Å apart. There, at one mean-value k-point, away from Γ, VASP relaxed 21 defect structures with PBEsol, and then, with r²SCAN, the best at each charge that the defect held. A relaxation stops, often at its first step in the second functional, once it is predicted to gain under 4 meV more in the first or 8 meV in the second, and that gain is counted. One that runs out of steps may have up to 50 meV left. The size correction (after Kumagai and Oba) uses a static permittivity of 4.0 to 5.1 by axis.", "Each charge's spin was chosen at a k-point that splits degenerate levels, and in PBEsol unless another came close there, so a higher one may be the true one. Only its likeliest places were calculated, so a lower one may have been missed. Only the nearest neighbours are listed, so longer bonds may be left out.", "The remaining notes are on the crystal's structure and ground state.", "The crystal's structure is within 0.1 Å of space group Ibam.", "The gap in r²SCAN is typically 20 to 30% too narrow, by our tests."], "caution": "Some of these results are doubtful; see the notes after them.", "structure": {"cell": {"a": 10.689, "b": 11.198, "c": 5.162, "beta": 118.77}, "sites": [["Ge", "8f", 0.2495, 0.0839, 0.378], ["Si", "4e", 0, 0.2509, 0.25], ["O", "8f", 0.0983, 0.3329, 0.537], ["O", "8f", 0.0989, 0.169, 0.1604], ["O", "8f", 0.2485, 0.0496, 0.7076]], "relaxed_in": "r²SCAN", "starting_structure": "a calculated one from the Alexandria database"}, "values": {"stable_charges": null, "transition_levels": null, "formation_energy_with_fermi_level_at_valence_band_top_eV": null, "formation_energy_with_fermi_level_in_mid_gap_eV": null}, "ground_state": {"method": "r²SCAN", "program": "our DFT code", "energy_above_hull_meV_per_atom": 76, "magnetic_order": "none"}, "notes_on_the_results": {"notes": ["The band edges are HSE06's, by our DFT code, 5.9 eV apart. Aligned by the mean electrostatic potential, HSE06's valence-band top lies 0.87 eV below r²SCAN's, and its conduction-band bottom 0.36 eV above r²SCAN's, whose gap is 4.68 eV with the supercell's settings. Unless it is said below, a deep level stays put while those edges move, so its depth changes by that edge's shift.", "The defect's levels aren't settled, since at a charge of +4 and +1 the whole cell rearranged. Started from the same rearrangement, the perfect supercell gains nothing that matters in PBEsol, so the rearrangement is the defect's own, and reaches too far for this cell.", "The study goes on without counting those runs of the defect, so none of the numbers below is settled. As the Fermi level rises through the gap, the defect's charge goes from +2 to +1, then 0. (+2/+1) lies 3.84 eV above the valence-band top and 2.06 eV below the conduction-band bottom. (+1/0) lies 3.95 eV above the valence-band top and 1.96 eV below the conduction-band bottom.", "At a charge of +2, it has 4 O at 2.20 to 2.23 Å. At a charge of +1, with one unpaired electron and 73% of the atoms' spin on one Ge, it has 4 O at 2.24 to 2.51 Å. At a charge of 0, it has 3 O at 2.20 to 2.68 Å and 2 Ge at 2.63 Å.", "Formation energy, not settled: 1.67 eV with the Fermi level in mid-gap (−4.24 eV at the valence-band top and 3.55 eV at the conduction-band bottom), under the conditions of growth that favour the defect most, with a chemical potential, counted from the element at 0 K, of 0.00 eV for Ge, in equilibrium with elemental Ge. Under the conditions that favour it least, it costs 3.25 eV more. Where the energy is below zero, the defect would form until it had moved the Fermi level. These energies put the crystal 76 meV per atom above its competing phases of other formulas, so it is taken as level with them, which narrows the chemical potentials' range or fixes them.", "At a charge of +1 the defect can capture a hole from the valence-band top, which frees 3.84 eV. Its luminescence isn't settled, since its levels aren't, so these numbers are only for information. The atoms then move, by 2.9 amu^½ Å in mass-weighted distance, and give 1.03 eV to phonons, so the emission peaks at 2.80 eV. Of that relaxation, 0.43 eV is the correction for the cell's size, mostly for the ions' polarisation beyond it. The motion and its forces are only those within the cell. By the forces that set off that motion, the phonons' mean energy is 63 meV, and so the Huang–Rhys factor is 16. That makes the band 0.60 eV wide at half its height in the cold, and 0.66 eV at 300 K. The two states' parabolas cross 1.9 eV up, which is the classical barrier to capture without light. Any error in HSE06's gap passes into these energies.", "At a charge of +4, +2, +1 and 0 at least one starting structure didn't settle, or rearranged the whole cell, and is left out. No run was made at a negative charge, since the search stops where PBEsol shows no level of the defect's own for more electrons, so such a state isn't ruled out.", "These further numbers aren't settled. States at a charge of +4 and +1 aren't counted, since the whole cell rearranged. If they are counted, then by r²SCAN's own states, at +4, +3, +2, +1 and 0, (+2/+1) lies 2.30 eV below the conduction-band bottom, (+1/0) lies 1.72 eV below the conduction-band bottom and the uncounted state at a charge of +4 misses being stable by 0.13 eV."], "on_the_method": {"known_error": "This sort of defect wasn't checked systematically, but donors' levels deeper than 0.1 eV were 0.4 eV from measured ones on average, and anion vacancies' 0.6 eV; formation energies were 0.5 eV off for Schottky and Frenkel pairs, nearly all in halides, and a like calculation of neutral oxygen vacancies was 0.8 eV off."}}, "run_times": {"this_property": ["Our DFT code, r²SCAN single point, 2 runs (18 atoms): 11 s (45 k-points) and 33 s (144 k-points) on 4 vCPUs (Intel Xeon).", "Our DFT code, HSE06 single point with band energies (18 atoms, 18 k-points, bands at 1 k-point): 44 s on 16 vCPUs (AMD EPYC).", "Our DFT code, r²SCAN single point with band energies (18 atoms, 81 k-points, bands at 4 k-points): 22 s on 4 vCPUs (Intel Xeon Platinum 8488C).", "Our DFT code, r²SCAN DFPT Γ-point phonons, permittivity and Born charges with their ground state (18 atoms, 45 k-points, further k-points of its own for the field's response): 25 s on 16 vCPUs (AMD EPYC).", "pydefect, finite-size charge corrections, 23 runs: 2 to 4 s each on 4 vCPUs (AMD EPYC), summing to 71 s.", "Its runs, timed or not, include those on the perfect crystal, and any on an element, but not those behind its hull of competing phases."]}}